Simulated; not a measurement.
{"formula": "Rb2Ce2HfS6", "space_group": "C2/m", "property": "effective masses", "method": {"name": "r²SCAN+rVV10 without spin–orbit coupling or phonons, as the bare bands' conductivity masses, averaged over each edge's carriers at 300 K", "program": "The DFT code and BoltzTraP2 26.3.1", "known_error": "We have no test on magnets or on bands as narrow as its holes', whose masses depend strongly on the functional, and whose real carriers often hop as small polarons."}, "notes": ["A carrier's mass is the harmonic mean over directions.", "The distance to the next band is the least at one k-point, among the states within 0.1 eV of the edge.", "A density-of-states mass is that of one band with both spins which would hold as many carriers.", "The moments are held in their order, which a real crystal may have lost at 300 K. Another order, even of nearly the same energy, can halve or double a heavy mass.", "Values are capped at 50 mₑ. A heavier mass is only rough, and the interpolation's noise can make it far too light.", "Coordinates of k are in the reciprocal axes of the conventional cell.", "The remaining notes are on the crystal's structure and ground state.", "r²SCAN leaves the 4f electron of trivalent Ce at the Fermi level, which can make an insulator a metal. A partly filled 4f shell has several states in r²SCAN, and a calculation can end in one that is up to 0.1 eV per atom above the lowest.", "Beside the open 4f shell of trivalent Ce, Eu or Yb, the gap in r²SCAN+rVV10 usually opens at the 4f levels, and was 4 to 8 times too narrow in our tests on five oxides.", "r²SCAN+rVV10 can choose the wrong magnetic order, or give one to a crystal that really has none."], "caution": "Some of these results are doubtful; see the notes after them.", "structure": {"cell": {"a": 7.062, "b": 12.046, "c": 8.07, "beta": 107.34}, "sites": [["Rb", "4g", 0, 0.1724, 0], ["Ce", "4h", 0, 0.3341, 0.5], ["Hf", "2c", 0, 0, 0.5], ["S", "4i", 0.2355, 0, 0.311], ["S", "8j", 0.2172, 0.1528, 0.6893]], "relaxed_in": "r²SCAN+rVV10", "starting_structure": "a calculated one from the Alexandria database"}, "values": {"electron_mass_mₑ": 1.3, "electron_masses_by_direction_mₑ": {"along b": 0.94, "at 9° from [101]": 1.3, "along [10−1]": 2.6}, "electron_density_of_states_mass_mₑ": 0.82, "effective_density_of_conduction_states_at_300_K_per_cm3": 1.9e+19, "conduction_bottom_at": "zone-boundary point k = (0, 1, 0)", "distance_to_the_next_conduction_band_of_its_spin_eV": 0.19, "distance_to_the_conduction_bottom_of_the_other_spin_eV": 0.13, "hole_mass_mₑ": 44, "hole_masses_by_direction_mₑ": {"along b": 26, "along a": 33, "normal to the ab plane": "over 50"}, "hole_density_of_states_mass_mₑ": 13, "effective_density_of_valence_states_at_300_K_per_cm3": 1.1e+21, "valence_top_at": "Γ", "distance_to_the_next_valence_band_of_its_spin_eV": 0.0, "distance_to_the_valence_top_of_the_other_spin_eV": 2.01}, "ground_state": {"method": "r²SCAN+rVV10", "program": "dft", "energy_above_hull_meV_per_atom": 32, "magnetic_order": "ferromagnetic", "kind_of_order_is_decided_in_this_method": false}, "notes_on_the_results": {"notes": ["Holes, whose edge lies at Γ: 26.5 mₑ along b, 32.6 along a and 2400 normal to the ab plane, with a harmonic mean of 43.6. Their density-of-states mass, that of one band with both spins which would hold as many carriers as all their valleys do, is 12.7 mₑ. At the edge's own wavevector, the next band of its spin lies 0.12 eV lower. Among the states within 0.1 eV of the edge, that vertical distance falls to zero. The other spin's edge lies about 2.01 eV lower.", "HSE06 puts the valence top at zone-boundary point k = (0, 1, 0), so the holes' masses may differ from these.", "The gap of these bands, 0.58 eV, is well under HSE06's, 2.37, so their edges may be other states than the real ones, or have other shapes.", "The conduction band may be cerium's 4f, which r²SCAN misplaces.", "The remaining notes are on the crystal's structure and ground state.", "The magnetic order is undecided, since the lowest states are too close to rank with confidence.", "The gap depends on the order: in r²SCAN+rVV10 and on the same k-points, another state, with opposed spins and no net moment, has a gap that is 0.12 eV wider."]}, "run_times": {"this_property": ["r²SCAN+rVV10 single point with band energies, 5 runs (11 atoms, 135 k-points, spin-polarised): from 4.0 min (bands at 242 k-points) to 6.2 min (bands at 320 k-points) on 16 vCPUs, summing to 27 min.", "BoltzTraP2, band interpolation and Boltzmann transport (11 atoms, 10 bands, 372 irreducible k-points): 5 s on 4 vCPUs (AMD EPYC).", "Together these used 7.1 vCPU-hours."]}}